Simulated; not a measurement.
{"series": "Capture at the levels of O_i in polar orthorhombic HfO₂", "what_changes": "the charge", "about": "These values are gathered from the members' own records, and the series may have further members that aren't given here. A pair of members is compared in the methods that have both. The methods disagree on it if two put it in opposite orders, each by more than any stated margin, and it's otherwise too close to tell if one is within that margin. Signs are counted likewise. A percentage is null where the mean size is within the margin. Agreement between methods doesn't show that they're right.", "quantities": [{"quantity": "the level above the valence band, in eV", "methods_and_checks": ["DFT, in supercells of 120 to 224 sites, with the screened hybrid HSE06, r²SCAN with 1/ε∞ of exact exchange (DD-r²SCAN), the middle-range hybrid HISS and plain r²SCAN. Each has its own band edges and its own curves, along the line between the two charges' minima. A small v is a vacancy. HSE06's levels passed their lab check, missing 55 measured ones, mostly in Si, Ge and GaN, by 0.13 eV on average (10% of the gap), while HISS's and r²SCAN's failed it. HSE06's differences within a host missed by 0.14 eV, nearly their own mean size, its only three in oxides were about 0.4 eV too shallow, and no gate oxide or silicon nitride was checked."], "members": [{"member": "(+1/0)", "note": "+1 is never the stable charge. Its own record has further notes.", "HSE06": 0.79, "DD-r²SCAN": 1.14, "HISS": 1.23, "r²SCAN": 0.15}, {"member": "(0/-1)", "note": "-1 is never the stable charge. Its own record has further notes.", "HSE06": 2.9, "DD-r²SCAN": 3.16, "HISS": 3.57, "r²SCAN": 1.86}, {"member": "(-1/-2)", "note": "-1 is never the stable charge.", "HSE06": 1.85, "DD-r²SCAN": 2.26, "HISS": 2.34, "r²SCAN": 1.17}], "agreement": {"margin": 0.03, "all methods": {"on_each_member's_sign": {"agree": 3, "disagree": 0}, "on_each_pair's_order": {"agree": 3, "disagree": 0}}, "DD-r²SCAN against HSE06": {"on_each_member's_sign": {"agree": 3, "disagree": 0}, "on_each_pair's_order": {"agree": 3, "disagree": 0}, "mean_difference": 0.34, "mean_absolute_difference_as_percent_of_the_mean_size": 18.4, "mean_absolute_difference_in_changes_between_members_as_percent_of_their_mean_size": 7.1}, "HISS against HSE06": {"on_each_member's_sign": {"agree": 3, "disagree": 0}, "on_each_pair's_order": {"agree": 3, "disagree": 0}, "mean_difference": 0.533, "mean_absolute_difference_as_percent_of_the_mean_size": 28.9, "mean_absolute_difference_in_changes_between_members_as_percent_of_their_mean_size": 10.9}, "r²SCAN against HSE06": {"on_each_member's_sign": {"agree": 3, "disagree": 0}, "on_each_pair's_order": {"agree": 3, "disagree": 0}, "mean_difference": -0.787, "mean_absolute_difference_as_percent_of_the_mean_size": 42.6, "mean_absolute_difference_in_changes_between_members_as_percent_of_their_mean_size": 19.0}}}, {"quantity": "the mean of the two charges' relaxation energies, in eV", "methods_and_checks": ["DFT, in supercells of 120 to 224 sites, with the screened hybrid HSE06, r²SCAN with 1/ε∞ of exact exchange (DD-r²SCAN), the middle-range hybrid HISS and plain r²SCAN. Each has its own band edges and its own curves, along the line between the two charges' minima. A small v is a vacancy. These missed their lab check: 20 in HSE06, mostly in GaN, were too large by 0.17 eV on average (53% of their mean), as an offset and not a factor, though changes within a host were good to 28%."], "members": [{"member": "(+1/0)", "note": "+1 is never the stable charge. Its own record has further notes. r²SCAN's rests on an extended curve.", "HSE06": 1.21, "DD-r²SCAN": 1.27, "HISS": 1.44}, {"member": "(0/-1)", "note": "-1 is never the stable charge. Its own record has further notes. HSE06's, DD-r²SCAN's, HISS's and r²SCAN's rest on an extended curve.", "HSE06": 3.44, "DD-r²SCAN": 3.56, "HISS": 3.97, "r²SCAN": 2.86}, {"member": "(-1/-2)", "note": "-1 is never the stable charge. r²SCAN's rests on an extended curve.", "HSE06": 1.65, "DD-r²SCAN": 1.71, "HISS": 1.84, "r²SCAN": 1.4}]}, {"quantity": "the classical barrier to capturing an electron, in eV, where the level is in the gap and the curves give one under 2.5", "methods_and_checks": ["DFT, in supercells of 120 to 224 sites, with the screened hybrid HSE06, r²SCAN with 1/ε∞ of exact exchange (DD-r²SCAN), the middle-range hybrid HISS and plain r²SCAN. Each has its own band edges and its own curves, along the line between the two charges' minima. A small v is a vacancy. These missed their lab check: half of 16 in HSE06 were 0.12 to 2.3 eV where the measured activation energy is under 0.09, so a high one doesn't show that the real capture is slow."], "members": [{"member": "(+1/0)", "note": "+1 is never the stable charge. Its own record has further notes. HSE06's is over 2.5."}, {"member": "(0/-1)", "note": "-1 is never the stable charge. Its own record has further notes. HSE06's, DD-r²SCAN's, HISS's and r²SCAN's rest on an extended curve.", "HSE06": 0.05, "DD-r²SCAN": 0.01, "HISS": 0.08, "r²SCAN": 0.02}, {"member": "(-1/-2)", "note": "-1 is never the stable charge."}]}, {"quantity": "the classical barrier to capturing a hole, in eV, where the level is in the gap and the curves give one under 2.5", "methods_and_checks": ["DFT, in supercells of 120 to 224 sites, with the screened hybrid HSE06, r²SCAN with 1/ε∞ of exact exchange (DD-r²SCAN), the middle-range hybrid HISS and plain r²SCAN. Each has its own band edges and its own curves, along the line between the two charges' minima. A small v is a vacancy. These missed their lab check: half of 16 in HSE06 were 0.12 to 2.3 eV where the measured activation energy is under 0.09, so a high one doesn't show that the real capture is slow."], "members": [{"member": "(+1/0)", "note": "+1 is never the stable charge. Its own record has further notes. HSE06's, DD-r²SCAN's and r²SCAN's rest on an extended curve.", "HSE06": 0.03, "DD-r²SCAN": 0.0, "HISS": 0.0}, {"member": "(0/-1)", "note": "-1 is never the stable charge. Its own record has further notes.", "HSE06": 0.0, "DD-r²SCAN": 0.01, "HISS": 0.0, "r²SCAN": 0.02}, {"member": "(-1/-2)", "note": "-1 is never the stable charge. HSE06's, DD-r²SCAN's, HISS's and r²SCAN's rest on an extended curve.", "HSE06": 0.04, "r²SCAN": 0.0}]}]}